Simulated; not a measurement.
{"formula": "Zr5Ru4Ir", "space_group": "P4/mmm", "property": "orbital make-up of the electronic states", "method": {"name": "r²SCAN, with Löwdin's projections of the states", "program": "our DFT code", "known_error": "In our tests on 61 crystals, our DFT code and VASP agreed within 0.05 eV on a centre and 1 point on a share nine times in ten, but another choice of orbitals often changes a share by 10 to 60% of itself, and typically moves a centre by 0.1 eV, or by 0.3 for an early metal's d and 0.7 for a metal's p."}, "notes": ["Our DFT code projects the states on free atoms' orbitals, made orthogonal by Löwdin's method, and our own script averages over energy, so counts and shares are approximate.", "A shell's centre is the mean energy of the middle 80% of its filled states, over all its element's atoms, and its marks are the means around their 10% and 90% points. Its count includes its share of the bonds, so a formally empty shell has one too.", "Energies are from the Fermi level, and states are counted down to −12 eV, or −17 for Zr 4d. A shell may have gaps between its marks, so its centre is a mean and needn't be a level. Weight in a distant band can pull a mark far out, and the centre too.", "Densities of states are of both spins, and are converged to about 5%, except beside narrow peaks and in dips. Those at the Fermi level are averaged over about 0.1 eV, so beside a steep edge they take in its tail.", "The rest of the states lies in shells that aren't named, such as most elements' outer s, or in no orbital, as between the atoms. Most metals' empty p shells aren't projected on, so their neighbours' counts and shares take in part of that weight.", "These states are calculated without spin–orbit coupling, which would split Ir 5d."], "values": {"filled_shells": {"Zr 4d": {"electrons_per_atom": 2.9, "centre_eV": -3.19, "lower_mark_eV": -4.9, "upper_mark_eV": -1.2}, "Ru 4d": {"electrons_per_atom": 7.4, "centre_eV": -2.95, "lower_mark_eV": -4.4, "upper_mark_eV": -1.7}, "Ir 5d": {"electrons_per_atom": 8.0, "centre_eV": -3.65, "lower_mark_eV": -5.1, "upper_mark_eV": -1.7}}, "states_at_the_fermi_level_per_eV_per_atom": 0.34, "mean_states_per_eV_per_atom_in_ranges_from_the_fermi_level": {"−1.5 to 0 eV": 0.34, "−0.3 to 0 eV": 0.3, "0 to 0.3 eV": 0.52, "0 to 1.5 eV": 1.15}, "shares_at_the_fermi_level_percent": {"Zr 4d": 40, "Ru 4d": 34, "Ir 5d": 14, "the rest": 12}, "states_at_the_fermi_level_per_eV_per_atom_of_its_element": {"Zr 4d": 0.27, "Ru 4d": 0.29, "Ir 5d": 0.47}}, "structure": {"cell": {"a": 3.277, "c": 16.215}, "sites": [["Zr", "1a", 0, 0, 0], ["Zr", "2g", 0, 0, 0.1998], ["Zr", "2g", 0, 0, 0.3995], ["Ru", "2h", 0.5, 0.5, 0.1003], ["Ru", "2h", 0.5, 0.5, 0.3007], ["Ir", "1d", 0.5, 0.5, 0.5]], "relaxed_in": "r²SCAN", "starting_structure": "a calculated one from the Alexandria database"}, "ground_state": {"method": "r²SCAN", "program": "our DFT code", "energy_above_hull_meV_per_atom": 22, "magnetic_order": "none"}, "notes_on_the_results": {"notes": ["Within 1.5 eV of the Fermi level the density of states, per eV and atom and averaged over about 0.1 eV, is highest (1.49) at +1.25 eV. Within 1.5 eV of the Fermi level it is lowest (0.27) at −0.35 eV."]}, "run_times": {"this_property": ["Our DFT code, r²SCAN single point with density of states (10 atoms, 363 k-points, 1,600-point k-mesh for the density of states): 25 s on 16 vCPUs (AMD EPYC)."]}}